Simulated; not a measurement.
{"formula": "EuGd2BeO5", "space_group": "P2_1/c", "property": "relaxed structure and formation energy", "method": {"name": "r²SCAN", "program": "dft", "known_error": "On oxides and halides in our tests, it missed measured formation enthalpies by 0.07 eV per atom and volumes by 1% on average. Its competing phases and elements may have used any of our builds. Put on one zero, their energies agreed within 0.13 meV per atom in nine of ten, but about one magnetic run in fifty ended in another state."}, "notes": ["A learned potential took the relaxation's first steps, and DFT finished it. No distortion of lower symmetry was looked for, except any that an order of spins or orbitals brings, so the crystal may be unstable against one.", "The hull is built from a list of measured and predicted phases of these elements, in the same method. Most of those were relaxed by a learned potential and then loosely by DFT, which in a few left the potential's cell as it was.", "A label such as Gd1 counts that element's sites, in the structure's order.", "Our list of phases has no other structure of this formula, so none was compared.", "r²SCAN can make the volume of a compound of divalent Eu 5% too small.", "r²SCAN can choose the wrong magnetic order, or give one to a crystal that really has none."], "caution": "Some of these results are doubtful; see the notes after them.", "values": {"formation_energy_eV_per_atom": -3.422, "energy_above_hull_meV_per_atom": 0, "cohesive_energy_eV_per_atom": 6.56, "band_gap_eV": 0.88, "gap_is_direct": false, "least_direct_gap_eV": 0.9, "density_g_per_cm3": 8.51, "volume_Å3_per_atom": 12.04, "magnetic_order": "ferrimagnetic", "kind_of_order_is_decided_in_this_method": false, "net_moment_μB_per_formula_unit": 7.0, "dimensions_of_bonding": 3, "is_polar": false, "nearest_neighbours_Å": {"Be–O": 1.6, "Gd–O": 2.3, "Eu–O": 2.55}, "neighbours": {"Eu": "9 O at 2.55 to 2.77 Å and 1 Be at 2.74 Å", "Gd1": "8 O (7 at 2.30 to 2.50 and 1 at 2.87 Å) and 1 Be at 2.85 Å [distorted GdO₈ triangular dodecahedron]", "Gd2": "9 O at 2.37 to 2.85 Å and 1 Be at 2.71 Å", "Be": "4 O at 1.60 to 1.69 Å [BeO₄ tetrahedron, angles 105 to 117°]", "O1": "1 Be at 1.61 Å, 2 Gd at 2.33 and 2.46 Å and 3 Eu (1 at 2.58, 1 at 2.68 and 1 at 2.77 Å)", "O2 and O4": "1 Be at 1.63 to 1.69 Å, 3 Gd at 2.39 to 2.50 Å and 2 Eu at 2.55 to 2.66 Å", "O3": "4 Gd (3 at 2.34 to 2.44 and 1 at 2.87 Å) and 2 Eu at 2.63 and 2.70 Å", "O5": "1 Be at 1.60 Å and 5 Gd at 2.30 to 2.85 Å"}, "shortest_distances_of_other_pairs_Å": {"Eu–Gd": 3.26, "Gd–Gd": 3.4, "Eu–Eu": 3.42}, "lowest_mixture_of_other_formulas": [{"formula": "Gd2O3", "space_group": "Ia-3", "share_of_atoms": 0.556, "formation_energy_eV_per_atom": -3.722, "structure_is_from": "the Materials Project"}, {"formula": "BeO", "space_group": "P6_3mc", "share_of_atoms": 0.222, "formation_energy_eV_per_atom": -2.978, "structure_is_from": "the Materials Project"}, {"formula": "EuO", "space_group": "Fm-3m", "share_of_atoms": 0.222, "formation_energy_eV_per_atom": -3.03, "structure_is_from": "the Materials Project"}], "energy_above_that_mixture_meV_per_atom": -19}, "measured": ["Measured at an unlisted temperature: a = 7.126 Å, b = 6.457 Å, c = 9.394 Å and β = 90.40° (Zeitschrift für Naturforschung B 49, 919, 1994; COD 2002644). The relaxed volume is 0.3% larger. In the measured cell, the relaxed fractional coordinates put every atom within 0.08 Å of its measured place.", "Measured: volume 12.01 Å³/atom (diffraction)."], "structure": {"cell": {"a": 7.126, "b": 6.475, "c": 9.395, "beta": 90.44}, "sites": [["Eu", "4e", 0.0203, 0.0821, 0.3277], ["Gd", "4e", 0.2507, 0.5953, 0.4775], ["Gd", "4e", 0.4774, 0.083, 0.3236], ["Be", "4e", 0.2549, 0.1926, 0.5996], ["O", "4e", 0.0592, 0.1938, 0.0657], ["O", "4e", 0.269, 0.1325, 0.7747], ["O", "4e", 0.2745, 0.6658, 0.7208], ["O", "4e", 0.2707, 0.522, 0.0092], ["O", "4e", 0.4431, 0.181, 0.0687]], "relaxed_in": "r²SCAN", "before_relaxation": {"source": "a measured one from the Crystallography Open Database", "space_group": "P2_1/c", "cell": {"a": 7.126, "b": 6.457, "c": 9.394, "beta": 90.4}, "sites": [["Eu", "4e", 0.0205, 0.0788, 0.3273], ["Gd", "4e", 0.25, 0.5969, 0.4768], ["Gd", "4e", 0.4769, 0.0806, 0.3251], ["Be", "4e", 0.2507, 0.1881, 0.5954], ["O", "4e", 0.06, 0.191, 0.064], ["O", "4e", 0.261, 0.128, 0.779], ["O", "4e", 0.265, 0.663, 0.72], ["O", "4e", 0.27, 0.524, 0.004], ["O", "4e", 0.442, 0.177, 0.069]]}}, "notes_on_the_results": {"notes": ["Through its 9 O, Eu shares faces with 3 Eu, 5 Gd and 1 Be, edges with 2 Gd and 2 Be, and corners with 2 Eu and 7 Gd. Through its 8 O, Gd1 shares faces with 3 Eu and 3 Gd, edges with 2 Eu, 4 Gd and 1 Be, and corners with 1 Eu, 3 Gd and 4 Be. Through its 9 O, Gd2 shares faces with 2 Eu, 6 Gd and 1 Be, edges with 2 Gd and 2 Be, and corners with 6 Eu and 3 Gd. Through its 4 O, Be shares faces with 1 Eu and 1 Gd, edges with 2 Eu and 3 Gd, and corners with 4 Gd.", "The formation energy is relative to distorted bcc Eu (antiferromagnetic in r²SCAN), ferromagnetic hcp Gd, hcp Be and O₂ molecules.", "The relaxed crystal is itself among the listed phases, and the Materials Project or the COD lists a sample in its space group.", "The magnetic order is undecided, since the lowest states are too close to rank with confidence.", "The band gap is indirect, from the zone-boundary point k = (0.5, 0, 0) to Γ. Both edges of the gap belong to the minority spin. The least direct gap within one spin lies at Γ. r²SCAN puts europium's filled 4f states too high, so the real gap may be much wider than r²SCAN's. Here k is in the reciprocal axes of the conventional cell."]}, "run_times": {"relaxation_and_ground_state": ["The learned potential PET-OMat, first guess at the structure, which DFT may not use (36 atoms): 11 s on 4 vCPUs (Intel Xeon).", "r²SCAN single point, 2 runs (36 atoms, spin-polarised): 84 s (24 k-points) and 2.8 min (128 k-points) on 4 vCPUs (Intel Xeon).", "r²SCAN single point, 71 runs (spin-polarised): from 21 s to 87 s (both of those: 36 atoms, 48 k-points, light settings) on 16 vCPUs, summing to 50 min.", "r²SCAN relaxation (36 atoms, 48 k-points, spin-polarised, 5 steps): 32 s on 16 vCPUs (AMD EPYC).", "r²SCAN single point with band energies (36 atoms, 96 k-points, bands at 120 k-points, spin-polarised): 1.8 min on 16 vCPUs (AMD EPYC).", "r²SCAN single point with band energies (36 atoms, 96 k-points, bands at 15 k-points, spin-polarised): 2.0 min on 4 vCPUs (AMD EPYC 9R45).", "Together these used 14 vCPU-hours."]}}